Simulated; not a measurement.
{"formula": "MoIrPt2", "space_group": "Pmm2", "property": "relaxed structure and formation energy", "method": {"name": "r²SCAN", "program": "our DFT code", "known_error": "On alloys and other crystals with few anions or none in our tests, it missed measured formation enthalpies by 0.05 eV per atom and volumes by 1.5% on average. Its competing phases and elements may have used any of our builds. Put on one zero, their energies agreed within 0.13 meV per atom in nine of ten, but about one magnetic run in fifty ended in another state."}, "notes": ["A learned potential took the relaxation's first steps, and DFT finished it. No distortion of lower symmetry was looked for, except any that an order of spins or orbitals brings, so the crystal may be unstable against one.", "The values with spin–orbit coupling rest on a further run, with no atom moved. All the others leave it out. In our tests on six compounds, our DFT code and VASP differed by 0.01 eV per atom on average in the coupling's effect on the formation energy.", "The hull is built from a list of measured and predicted phases of these elements, in the same method. Most of those were relaxed by a learned potential and then loosely by DFT, which in a few left the potential's cell as it was.", "In our tests the cohesive energies of 22 transition metals missed by 0.4 eV per atom on average, and a compound carries its elements' errors in proportion.", "The states at the Fermi level are averaged over about 0.1 eV.", "A label such as Pt1 counts that element's sites, in the structure's order.", "The formation energy is relative to bcc Mo, fcc Ir and fcc Pt.", "Our list of phases has no other structure of this formula, so none was compared."], "structure": {"cell": {"a": 2.748, "b": 3.917, "c": 5.558}, "sites": [["Mo", "1a", 0, 0, 0], ["Ir", "1d", 0.5, 0.5, 0.2293], ["Pt", "1a", 0, 0, 0.4872], ["Pt", "1d", 0.5, 0.5, 0.7437]], "relaxed_in": "r²SCAN", "before_relaxation": {"source": "a calculated one from the Alexandria database", "space_group": "Pmm2", "cell": {"a": 2.77, "b": 3.948, "c": 5.586}, "sites": [["Mo", "1a", 0, 0, 0], ["Ir", "1d", 0.5, 0.5, 0.2298], ["Pt", "1a", 0, 0, 0.4879], ["Pt", "1d", 0.5, 0.5, 0.7446]]}}, "values": {"formation_energy_eV_per_atom": -0.249, "energy_above_hull_meV_per_atom": 84, "cohesive_energy_eV_per_atom": 6.28, "band_gap_eV": 0.0, "states_at_fermi_level_per_eV_per_atom": 0.67, "unenhanced_sommerfeld_coefficient_mJ_per_K2_per_mol_of_atoms": 1.59, "density_g_per_cm3": 18.83, "volume_Å3_per_atom": 14.96, "magnetic_order": "none", "formation_energy_with_spin_orbit_eV_per_atom": -0.235, "band_gap_with_spin_orbit_eV": 0.0, "states_at_fermi_level_with_spin_orbit_per_eV_per_atom": 0.74, "dimensions_of_bonding": 3, "is_polar": true, "nearest_neighbours_Å": {"Ir–Pt": 2.7, "Mo–Pt": 2.71}, "neighbours": {"Mo": "6 Pt (1 at 2.71, 4 at 2.78 and 1 at 2.85 Å), 4 Ir at 2.71 Å and 2 Mo at 2.75 Å [cuboctahedron]", "Ir": "6 Pt (1 at 2.70, 4 at 2.79 and 1 at 2.86 Å), 4 Mo at 2.71 Å and 2 Ir at 2.75 Å [cuboctahedron]", "Pt1": "2 Mo at 2.71 and 2.85 Å, 6 Pt (2 at 2.75 and 4 at 2.78 Å) and 4 Ir at 2.79 Å [cuboctahedron]", "Pt2": "2 Ir at 2.70 and 2.86 Å, 6 Pt (2 at 2.75 and 4 at 2.78 Å) and 4 Mo at 2.78 Å [cuboctahedron]"}, "lowest_mixture_of_other_formulas": [{"formula": "MoPt4", "space_group": "I4/m", "share_of_atoms": 0.417, "formation_energy_eV_per_atom": -0.279, "structure_is_by_analogy": true}, {"formula": "MoIr3", "space_group": "P6_3/mmc", "share_of_atoms": 0.333, "formation_energy_eV_per_atom": -0.36, "structure_is_from": "the Materials Project"}, {"formula": "MoPt2", "space_group": "Immm", "share_of_atoms": 0.25, "formation_energy_eV_per_atom": -0.387, "structure_is_from": "the Materials Project"}], "energy_above_that_mixture_meV_per_atom": 84}, "notes_on_the_results": {"notes": ["No lower state came from starting with parallel or opposed spins."]}, "run_times": {"relaxation_and_ground_state": ["The learned potential PET-MAD, first guess at the structure, which DFT may not use (4 atoms): 14 s on 4 vCPUs (AMD EPYC).", "Our DFT code, r²SCAN single point, 11 runs: from 5 s (4 atoms, 140 k-points, spin-polarised) to 75 s (8 atoms, 270 k-points, spin-polarised, light settings) on 4 vCPUs, summing to 5.2 min.", "Our DFT code, r²SCAN relaxation (4 atoms, 600 k-points, 5 steps): 11 s on 4 vCPUs (AMD EPYC).", "Our DFT code, r²SCAN relaxation (4 atoms, 3,510 k-points, 6 steps): 18 s on 16 vCPUs (AMD EPYC).", "Our DFT code, r²SCAN single point with band energies (4 atoms, 700 k-points, bands at 551 k-points): 36 s on 4 vCPUs (Intel Xeon).", "Our DFT code, r²SCAN single point with density of states (4 atoms, 2,592 k-points): 52 s on 4 vCPUs (Intel Xeon).", "Our DFT code, r²SCAN+SOC single point with density of states (4 atoms, 2,592 k-points): 33 s on 16 vCPUs (AMD EPYC).", "Together these used 42 vCPU-minutes."]}}